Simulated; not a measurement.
{"material": "amorphous Zr₅₀Ti₃₁Al₁₉", "nominal_atomic_percent": {"Al": 19.0, "Ti": 31.0, "Zr": 50.0}, "how_its_cells_were_made": "The learned potential PET-MAD-S 1.6 cooled 6 melts of about 100 atoms (starting temperature 2000 to 2500 K) at 22 to 27 K/ps, with its pressure corrected to DFT's, to 45% of their starting temperature, and then to 300 K in a few ps. VASP, in r²SCAN at one k-point, without spin, then relaxed each glass's atoms and volume at 0 K. So fast a quench leaves more disorder than a real glass has, and the composition may really crystallise or unmix.", "cell": "Number 2 of 6. One cell's values scatter about the glass's.", "atoms_in_the_cell": {"Al": 20, "Ti": 32, "Zr": 52}, "structure": {"method": "A learned potential's quench, relaxed in r²SCAN by VASP.", "cubic_cell_side_angstrom": 12.777, "positions_angstrom": {"Al": [[9.03, 5.59, 6.59], [6.14, 6.8, 1.61], [5.44, 0.24, 10.49], [7.42, 10.85, 3.94], [1.07, 2.09, 1.59], [10.74, 2.24, 5.5], [10.88, 12.12, 12.13], [10.33, 0.42, 7.54], [8.71, 1.61, 0.49], [7.42, 5.25, 9.05], [0.3, 5.86, 4.07], [11.14, 9.97, 3.35], [4.88, 2.19, 3.7], [2.67, 4.82, 11.41], [6.33, 2.0, 12.4], [0.13, 5.98, 8.89], [6.27, 1.99, 6.92], [1.43, 2.4, 11.73], [7.4, 9.84, 9.78], [2.81, 9.32, 9.95]], "Ti": [[11.04, 12.51, 4.61], [11.98, 10.75, 7.72], [6.89, 7.19, 6.95], [11.99, 3.43, 3.05], [6.73, 2.54, 9.74], [8.5, 6.5, 0.34], [2.76, 0.38, 5.63], [10.16, 5.74, 9.06], [0.06, 8.61, 5.01], [8.44, 0.48, 5.12], [0.18, 10.66, 10.55], [5.05, 10.31, 11.35], [10.54, 4.78, 4.58], [0.5, 1.3, 4.23], [6.45, 4.61, 6.47], [9.78, 1.71, 2.99], [4.4, 6.07, 6.49], [10.91, 6.34, 12.27], [11.65, 6.58, 6.53], [3.25, 10.29, 5.21], [1.67, 5.86, 6.69], [0.4, 3.64, 5.67], [1.31, 7.7, 1.85], [0.89, 12.61, 12.68], [8.57, 7.3, 10.39], [6.64, 3.77, 1.78], [4.13, 2.54, 10.9], [0.61, 11.44, 5.35], [3.96, 8.62, 1.9], [2.69, 6.6, 9.23], [4.7, 11.05, 3.14], [6.76, 8.18, 12.05]], "Zr": [[3.76, 2.75, 0.92], [11.58, 3.65, 7.87], [5.54, 7.7, 9.49], [3.63, 3.24, 6.07], [10.02, 11.05, 9.59], [9.67, 4.3, 1.56], [8.49, 8.64, 2.28], [12.06, 9.55, 0.55], [9.5, 1.4, 10.28], [9.62, 10.81, 5.89], [11.43, 2.16, 0.14], [8.87, 4.06, 11.3], [0.97, 7.26, 11.67], [5.12, 5.14, 3.84], [4.87, 11.06, 8.44], [2.79, 7.3, 4.31], [9.52, 8.51, 7.84], [3.97, 7.5, 11.93], [5.95, 5.02, 11.79], [3.48, 5.75, 1.38], [2.85, 0.33, 2.87], [2.06, 11.32, 7.79], [2.35, 3.81, 3.49], [6.9, 9.9, 6.79], [7.57, 3.03, 4.55], [1.4, 10.28, 2.89], [9.36, 8.05, 5.05], [2.28, 10.11, 0.04], [9.36, 11.78, 1.96], [5.53, 12.45, 5.54], [11.43, 8.23, 10.02], [2.6, 12.48, 10.55], [7.7, 12.03, 11.79], [12.18, 12.49, 2.07], [12.09, 4.2, 10.82], [6.37, 10.27, 1.24], [6.72, 0.55, 2.33], [4.67, 4.44, 8.9], [12.43, 0.78, 9.99], [3.83, 8.48, 7.12], [11.02, 7.05, 2.54], [5.76, 8.31, 4.28], [7.53, 12.58, 8.35], [1.74, 3.45, 8.81], [0.4, 0.97, 7.06], [0.86, 8.47, 7.81], [0.48, 4.88, 0.96], [8.74, 2.94, 7.72], [9.36, 9.37, 12.16], [4.31, 12.52, 0.36], [3.94, 1.26, 8.31], [8.0, 5.92, 3.75]]}}, "density": {"method": "The volume that VASP's r²SCAN gave after the learned potential's quench.", "known_error": "Against 31 measured amorphous metals it was 3% high on average, and its root-mean-square error in a change was 9%.", "g_per_cm3": 5.43}, "resistivity": {"method": "Calculated by the Kubo–Greenwood formula, in r²SCAN without spin, by our plane-wave PAW DFT code, at 500 eV on a shifted 3×3×3 mesh. The formula's delta function is broadened to a half-width of 0.1 eV at 1/e of its height. The conductivity is averaged over the axes. The structure is VASP's relaxed one, with no thermal motion, so the temperature enters only by the Fermi function. Spin–orbit coupling, localisation beyond the cell, and a real sample's impurities, voids and surfaces are left out.", "known_error": "It narrowly missed our bar on 93 measured amorphous metals with under 40% of Mn, Fe and Co. It was about 10% low on average, and the root-mean-square error of the logarithm was 26% (32% among films), against 53% for one constant. By a split made afterwards, the 71 that are based on transition metals give 21% against 28%, with 83% of clearly different pairs in the right order, where our bar is 85%. All ten that measure over 300 µΩ cm came out at 0.4 to 0.7 of that. Only one of the 93 held nitrogen, and none was a boride or phosphide of an early transition metal.", "cautions": ["Some of these results are doubtful; see the notes after them."], "at_300_k_microohm_cm": 172.0, "at_other_broadenings_microohm_cm": {"0.05 eV": 175.0, "0.2 eV": 168.0, "0.4 eV": 161.0}, "notes_on_the_results": {"cautions": ["In this cell, the program found no broadening at which the conductivity is level at 300 K.", "Among the checked alloys that were calculated at 100 to 200 µΩ cm, one constant did as well as this method (22%), so a small difference from another such alloy may not be real."]}}, "density_of_states": {"method": "Our sums over the same levels, in r²SCAN without spin, by our plane-wave PAW DFT code, each broadened by exp(−x²/s²) with s = 0.15 eV, and counting both spins.", "known_error": "It wasn't checked against measurements. A measured Sommerfeld coefficient is larger than the bare one, by the electrons' coupling to vibrations and spins.", "at_the_fermi_level_per_ev_and_atom": 1.1}, "run_times": ["r²SCAN ground state and Kubo–Greenwood sums in our DFT code (104 atoms): 321 s on 16 vCPUs (AMD EPYC)."]}